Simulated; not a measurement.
{"formula": "ScAl7N8", "space_group": "Cm", "property": "infrared spectrum", "method": {"name": "r²SCAN, from the harmonic vibrations at Γ and the Born charges", "program": "dft", "known_error": "In our tests of r²SCAN on 200 measured infrared and Raman lines of 41 crystals, half of the frequencies were within 1.6% and nine in ten within 7%, soft ones worst, but no intensity was compared with a measurement."}, "notes": ["By symmetry, the optical modes are 26A′ + 19A″, seen in both Raman and infrared spectra.", "The lines are at their harmonic, transverse frequencies. Stability away from Γ wasn't calculated. Intensities are areas, averaged over directions and for a mole of the formula as it's written. A relative one has the largest as 100. Brackets give the direction of the field that is absorbed. Only the main shares of the kinetic energy are given. A line with no motion named may still stretch bonds.", "The remaining notes are on the crystal's structure and ground state.", "The gap in r²SCAN is typically 20 to 30% too narrow, by our tests."], "caution": "Some of these results are doubtful; see the notes after them.", "values": {"infrared_active_lines": 45, "strongest_line_cm-1": 655, "its_intensity_km_per_mol": 3636, "total_intensity_km_per_mol": 17691, "highest_polar_longitudinal_frequency_cm-1": 894, "lines": [{"frequency_cm-1": 200, "symmetry": "A′ (⊥ b)", "relative_intensity": 0, "raman_active": true, "kinetic_energy": "Sc 50%, Al 29%, N 21%"}, {"frequency_cm-1": 204, "symmetry": "A″ (∥ b)", "relative_intensity": 0, "raman_active": true, "kinetic_energy": "Sc 39%, Al 36%, N 25%"}, {"frequency_cm-1": 219, "symmetry": "A′ (⊥ b)", "relative_intensity": 0, "raman_active": true, "kinetic_energy": "Sc 40%, Al 35%, N 25%"}, {"frequency_cm-1": 237, "symmetry": "A″ (∥ b)", "relative_intensity": 0, "raman_active": true, "kinetic_energy": "Al 67%, N 28%"}, {"frequency_cm-1": 269, "symmetry": "A′ (⊥ b)", "relative_intensity": 0, "raman_active": true, "kinetic_energy": "Al 70%, N 25%"}, {"frequency_cm-1": 272, "symmetry": "A″ (∥ b)", "relative_intensity": 0, "raman_active": true, "kinetic_energy": "Al 71%, N 28%"}, {"frequency_cm-1": 278, "symmetry": "A′ (⊥ b)", "relative_intensity": 0, "raman_active": true, "kinetic_energy": "Al 71%, N 24%"}, {"frequency_cm-1": 278, "symmetry": "A″ (∥ b)", "relative_intensity": 0, "raman_active": true, "kinetic_energy": "Al 77%, N 23%"}, {"frequency_cm-1": 297, "symmetry": "A″ (∥ b)", "relative_intensity": 0, "raman_active": true, "kinetic_energy": "Al 73%, N 25%"}, {"frequency_cm-1": 299, "symmetry": "A′ (⊥ b)", "relative_intensity": 0, "raman_active": true, "kinetic_energy": "Al 77%, N 18%"}, {"frequency_cm-1": 305, "symmetry": "A′ (⊥ b)", "relative_intensity": 0, "raman_active": true, "kinetic_energy": "Al 75%, N 21%"}, {"frequency_cm-1": 306, "symmetry": "A″ (∥ b)", "relative_intensity": 0, "raman_active": true, "kinetic_energy": "Al 76%, N 23%"}, {"frequency_cm-1": 344, "symmetry": "A″ (∥ b)", "relative_intensity": 0, "raman_active": true, "kinetic_energy": "Al 78%, N 19%"}, {"frequency_cm-1": 394, "symmetry": "A′ (⊥ b)", "relative_intensity": 1, "raman_active": true, "kinetic_energy": "Al 83%"}, {"frequency_cm-1": 485, "symmetry": "A′ (⊥ b)", "relative_intensity": 1, "raman_active": true, "kinetic_energy": "Al 72%, N 21%"}, {"frequency_cm-1": 503, "symmetry": "A′ (⊥ b)", "relative_intensity": 2, "raman_active": true, "kinetic_energy": "Al 79%"}, {"frequency_cm-1": 527, "symmetry": "A′ (⊥ b)", "relative_intensity": 11, "raman_active": true, "kinetic_energy": "Al 86%"}, {"frequency_cm-1": 537, "symmetry": "A′ (⊥ b)", "relative_intensity": 1, "raman_active": true, "kinetic_energy": "Al 78%, N 20%"}, {"frequency_cm-1": 544, "symmetry": "A″ (∥ b)", "relative_intensity": 3, "raman_active": true, "kinetic_energy": "Al 78%"}, {"frequency_cm-1": 547, "symmetry": "A′ (⊥ b)", "relative_intensity": 3, "raman_active": true, "kinetic_energy": "Al 74%, N 18%"}, {"frequency_cm-1": 554, "symmetry": "A″ (∥ b)", "relative_intensity": 0, "raman_active": true, "kinetic_energy": "Al 79%"}, {"frequency_cm-1": 583, "symmetry": "A′ (⊥ b)", "relative_intensity": 96, "raman_active": true, "kinetic_energy": "N 58%, Al 42%", "motion": "stretches Al–N"}, {"frequency_cm-1": 609, "symmetry": "A″ (∥ b)", "relative_intensity": 4, "raman_active": true, "kinetic_energy": "N 76%, Al 24%", "motion": "stretches Al–N"}, {"frequency_cm-1": 611, "symmetry": "A′ (⊥ b)", "relative_intensity": 17, "raman_active": true, "kinetic_energy": "N 70%, Al 26%", "motion": "stretches Al–N"}, {"frequency_cm-1": 618, "symmetry": "A′ (⊥ b)", "relative_intensity": 14, "raman_active": true, "kinetic_energy": "N 75%, Al 23%", "motion": "stretches Al–N"}, {"frequency_cm-1": 622, "symmetry": "A′ (⊥ b)", "relative_intensity": 33, "raman_active": true, "kinetic_energy": "N 62%, Al 34%", "motion": "stretches Al–N"}, {"frequency_cm-1": 625, "symmetry": "A′ (⊥ b)", "relative_intensity": 27, "raman_active": true, "kinetic_energy": "N 74%, Al 22%", "motion": "stretches Al–N"}, {"frequency_cm-1": 626, "symmetry": "A″ (∥ b)", "relative_intensity": 0, "raman_active": true, "kinetic_energy": "N 75%, Al 25%", "motion": "stretches Al–N"}, {"frequency_cm-1": 630, "symmetry": "A″ (∥ b)", "relative_intensity": 32, "raman_active": true, "kinetic_energy": "N 70%, Al 28%", "motion": "stretches Al–N"}, {"frequency_cm-1": 637, "symmetry": "A′ (⊥ b)", "relative_intensity": 0, "raman_active": true, "kinetic_energy": "N 72%, Al 23%", "motion": "stretches Al–N"}, {"frequency_cm-1": 640, "symmetry": "A″ (∥ b)", "relative_intensity": 4, "raman_active": true, "kinetic_energy": "N 78%, Al 17%", "motion": "stretches Al–N"}, {"frequency_cm-1": 646, "symmetry": "A′ (⊥ b)", "relative_intensity": 7, "raman_active": true, "kinetic_energy": "N 73%, Al 27%", "motion": "stretches Al–N"}, {"frequency_cm-1": 649, "symmetry": "A″ (∥ b)", "relative_intensity": 52, "raman_active": true, "kinetic_energy": "N 69%, Al 28%", "motion": "stretches Al–N"}, {"frequency_cm-1": 655, "symmetry": "A′ (⊥ b)", "relative_intensity": 100, "raman_active": true, "kinetic_energy": "N 74%, Al 20%", "motion": "stretches Al–N"}, {"frequency_cm-1": 661, "symmetry": "A″ (∥ b)", "relative_intensity": 51, "raman_active": true, "kinetic_energy": "N 72%, Al 23%", "motion": "stretches Al–N"}, {"frequency_cm-1": 668, "symmetry": "A″ (∥ b)", "relative_intensity": 3, "raman_active": true, "kinetic_energy": "N 72%, Al 28%", "motion": "stretches Al–N"}, {"frequency_cm-1": 676, "symmetry": "A′ (⊥ b)", "relative_intensity": 6, "raman_active": true, "kinetic_energy": "N 81%, Al 18%", "motion": "stretches Al–N"}, {"frequency_cm-1": 684, "symmetry": "A″ (∥ b)", "relative_intensity": 0, "raman_active": true, "kinetic_energy": "N 76%, Al 24%", "motion": "stretches Al–N"}, {"frequency_cm-1": 710, "symmetry": "A′ (⊥ b)", "relative_intensity": 0, "raman_active": true, "kinetic_energy": "N 97%", "motion": "stretches Al–N"}, {"frequency_cm-1": 711, "symmetry": "A′ (⊥ b)", "relative_intensity": 0, "raman_active": true, "kinetic_energy": "N 89%", "motion": "stretches Al–N"}, {"frequency_cm-1": 713, "symmetry": "A″ (∥ b)", "relative_intensity": 4, "raman_active": true, "kinetic_energy": "N 91%", "motion": "stretches Al–N"}, {"frequency_cm-1": 721, "symmetry": "A′ (⊥ b)", "relative_intensity": 2, "raman_active": true, "kinetic_energy": "N 98%", "motion": "stretches Al–N"}, {"frequency_cm-1": 739, "symmetry": "A″ (∥ b)", "relative_intensity": 2, "raman_active": true, "kinetic_energy": "N 94%", "motion": "stretches Al–N"}, {"frequency_cm-1": 742, "symmetry": "A′ (⊥ b)", "relative_intensity": 5, "raman_active": true, "kinetic_energy": "N 93%", "motion": "stretches Al–N"}, {"frequency_cm-1": 765, "symmetry": "A′ (⊥ b)", "relative_intensity": 2, "raman_active": true, "kinetic_energy": "N 93%"}]}, "structure": {"cell": {"a": 10.037, "b": 6.321, "c": 7.426, "beta": 132.42}, "sites": [["Sc", "2a", 0, 0, 0], ["Al", "2a", 0.0914, 0, 0.6677], ["Al", "2a", 0.5068, 0, 0.0055], ["Al", "2a", 0.5827, 0, 0.6645], ["Al", "4b", 0.2544, 0.253, 0.5017], ["Al", "4b", 0.3413, 0.2476, 0.1728], ["N", "2a", 0.2063, 0, 1.0004], ["N", "2a", 0.2828, 0, 0.6683], ["N", "2a", 0.7004, 0, 0.0034], ["N", "2a", 0.762, 0, 0.6476], ["N", "4b", 0.0329, 0.2643, 0.1804], ["N", "4b", 0.4455, 0.2523, 0.5033]], "relaxed_in": "r²SCAN", "starting_structure": "an ordered model of a disordered alloy, made by putting other elements into a structure from the Materials Project or the Crystallography Open Database and relaxing it with the learned potential PET-OMat"}, "ground_state": {"method": "r²SCAN", "program": "dft", "energy_above_hull_meV_per_atom": 84, "magnetic_order": "none"}, "notes_on_the_results": {"notes": ["The second strongest line, at 583 cm⁻¹, is 96% as strong as the strongest, so a small error could make them change places.", "The Born charges, as means over directions and each element's atoms, are 2.93 for Sc, 2.63 for Al and −2.66 for N."]}, "run_times": {"this_property": ["r²SCAN DFPT Γ-point phonons, permittivity and Born charges with their ground state (16 atoms, 63 k-points, 63-point k-mesh for the density and further k-points of its own for the field's response): 95 s on 16 vCPUs (Intel Xeon)."]}}